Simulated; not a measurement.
{"formula": "K2PdPo2", "space_group": "Immm", "property": "effective masses", "method": {"name": "r²SCAN+rVV10 without spin–orbit coupling or phonons, as the bare bands' conductivity masses, averaged over each edge's carriers at 300 K", "program": "The DFT code and BoltzTraP2 26.3.1", "known_error": "In our tests on two lead chalcogenides, of whose gaps spin–orbit coupling takes much, masses without it were about four times the measured ones or more."}, "notes": ["A carrier's mass is the harmonic mean over directions.", "The distance to the next band is the least at one k-point, among the states within 0.1 eV of the edge.", "Coordinates of k are in the reciprocal axes of the conventional cell.", "The remaining notes are on the crystal's structure and ground state.", "Nearly all the compounds of Po from which the hull is built are copies of like elements' compounds, so a missing competing phase is likelier than usual.", "Without spin–orbit coupling, the gap in r²SCAN+rVV10 of a compound of Pb, Bi or Po can be far wider than the real one, as it is in PbTe and Bi₂Te₃.", "With spin–orbit coupling a gap in r²SCAN+rVV10 is usually too narrow, so it needn't be nearer the real one than the gap without."], "caution": "Some of these results are doubtful; see the notes after them.", "values": {"electron_mass_mₑ": 0.33, "electron_masses_by_direction_mₑ": {"along b": 0.21, "along a": 0.23, "along c": 8.0}, "electron_density_of_states_mass_mₑ": 1.5, "effective_density_of_conduction_states_at_300_K_per_cm3": 4.5e+19, "conduction_bottom_at": "near k = (0.27, 0.49, 0)", "distance_to_the_next_conduction_band_eV": 2.79, "hole_mass_mₑ": 0.4, "hole_masses_by_direction_mₑ": {"along b": 0.15, "along a": 1.2, "along c": 14}, "hole_density_of_states_mass_mₑ": 1.8, "effective_density_of_valence_states_at_300_K_per_cm3": 5.9e+19, "valence_top_at": "Γ", "distance_to_the_next_valence_band_eV": 0.36}, "structure": {"cell": {"a": 4.09, "b": 7.976, "c": 10.449}, "sites": [["K", "4i", 0, 0, 0.2919], ["Pd", "2b", 0, 0.5, 0.5], ["Po", "4g", 0, 0.2299, 0]], "relaxed_in": "r²SCAN+rVV10", "starting_structure": "a guess, made by putting other elements into another crystal's structure, with its cell estimated from like compounds, by learned potentials and a fit to DFT's volumes"}, "ground_state": {"method": "r²SCAN+rVV10", "program": "dft", "energy_above_hull_meV_per_atom": 10, "magnetic_order": "none"}, "notes_on_the_results": {"notes": ["Spin–orbit coupling, which is left out, takes much of HSE06's gap, so the real masses may be far from these, and even several times lighter.", "With spin–orbit coupling HSE06 leaves little or no gap, so the real crystal may be a semimetal without these band edges.", "The remaining notes are on the crystal's structure and ground state.", "Spin–orbit coupling takes the ground state's density of states at the Fermi level from 0.00 to 0.21 per eV per atom."]}, "run_times": {"this_property": ["r²SCAN+rVV10 single point with band energies, 2 runs (5 atoms, 135 k-points): 12 s (bands at 2 k-points) and 23 s (bands at 60 k-points) on 4 vCPUs.", "r²SCAN+rVV10 single point with band energies, 5 runs (5 atoms, 135 k-points): from 10 s (bands at 250 k-points) to 15 s (bands at 320 k-points) on 16 vCPUs (AMD EPYC), summing to 61 s.", "BoltzTraP2, band interpolation and Boltzmann transport (5 atoms, 3 bands, 805 irreducible k-points): 27 s on 4 vCPUs (AMD EPYC).", "Together these used 20 vCPU-minutes."]}}